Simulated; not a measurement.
{"material": "amorphous SiO₂/largely crystalline HfO₂ with an oxide layer of 50% Dy and 50% Lu", "family": "dipole layers between amorphous silica and largely crystalline hafnia", "design": {"dopant": "Lu", "codopant": "Dy", "share": 50}, "added_cations_1e14_per_cm2": {"Dy": 3.63, "Lu": 3.63}, "method": "Learned potentials made this structure. NEP89 quenched the two films, and PET-MAD relaxed them, and then, with every mass set to 25 u, melted the middle of the stack at 5000 K, held it at 3200 K for 4.5 ps, cooled it to 1400 K in 9 ps and then to 100 K, and relaxed it. r²SCAN in our DFT code at 500 eV (PAW, Γ point, dipole correction) then relaxed it for up to 12 steps, towards 0.12 eV/Å. Atoms tagged 0 stayed where the potentials put them, and those tagged 2 moved as one body. The undoped stacks' and crystalline oxides' values were calculated beforehand in our DFT code, with the same PAW files. A threshold shift is the vacuum step of a blank, which is the same stack with a layer of HfO₂, less this stack's. The learned potential is poor for open 4f shells, so it melted Y in place of Dy, and only the DFT relaxation tells the two apart. There Dy is trivalent, with its 4f electrons held in the core, so their levels are left out of the gap.", "check_against_measurements": "This method missed its check: for six elements, differences between mean shifts were 0.32 V off, where 0.25 was allowed and predicting no change gives 0.44. That supports a large change's direction, and not its size. The other quantities are unchecked. Measured with Dy alone, in other stacks: about −0.25 V from a 1 nm cap, of which an unknown share reached the interface (Van Elshocht et al., Journal of Vacuum Science and Technology B 27, 209, 2009). No measured shift was compared for Lu.", "limits": "There is no silicon channel, gate metal or fixed charge, and the layer was put at the interface by hand. The potentials have no explicit long-range electrostatics. PET-MAD's energies favour large dipoles more than r²SCAN's do, so it probably exaggerates differences between layers. The slab's free faces can set its gap. The melt's height is fixed by an assumed volume for each oxide, which the added thickness mostly repeats.", "note": "This is one small glass. Its step scatters from glass to glass by 0.6 to 1.2 V, depending on the layer, so only the mean of many is a prediction. A state's shares are as our DFT code divides it among the atoms, and another division would give other shares.", "caution": "Some of these results are doubtful; see the notes after them.", "zero_of_the_shifts": "The blank only adds HfO₂ to HfO₂, which should shift nothing, yet its vacuum step lies 0.26 ± 0.05 V from that of the stack with no layer, for an unknown cause. So the zero of these shifts is unsure by about that much, and those from the blank were mostly more negative than the measured ones.", "threshold_shift_of_all_cells_V": {"mean": -0.386, "standard_error": 0.072, "cells": 128, "mean_from_the_stack_with_no_layer": -0.121}, "r2SCAN": {"vacuum_step_hafnia_less_silica_eV": -0.139, "slab_gap_eV": 4.171, "highest_filled_state_shares": {"O": 0.95, "Si": 0.0, "Hf": 0.05, "Lu": 0.0, "Dy": 0.0}, "lowest_empty_state_shares": {"O": 0.67, "Si": 0.19, "Hf": 0.02, "Lu": 0.08, "Dy": 0.04}, "threshold_shift_V": -0.595, "largest_force_left_eV_per_angstrom": 0.821, "dopants": {"Dy": {"effective_coordination_number": 5.45, "oxygen_bond_angstrom": 2.288, "share_of_its_oxygens_on_Si": 0.3, "share_of_its_oxygens_on_Hf": 0.75}, "Lu": {"effective_coordination_number": 4.89, "oxygen_bond_angstrom": 2.185, "share_of_its_oxygens_on_Si": 0.82, "share_of_its_oxygens_on_Hf": 0.29}}, "Si_O_Si_bridges": 40, "oxygens_on_one_Si": 16, "O_O_bonds": 0}, "structure_from_the_learned_potentials": {"cell_angstrom": [10.5, 10.5, 29.0], "elements": "O O Si O O O O O O O Si O O O Si Si O O Si Si O O Si Si O O Si O Si Si O Si Si Si Si Si O Si Si O Si O Si O O O O O Si O O O O O O Si O O O O O O O Si O O Si O O O O O O Hf Hf Hf O O O Hf O O O O O Hf O O O Hf Hf Hf O O O Hf O O O O O Hf O O O O O O O Hf O O O O Hf O Hf O O Hf Hf O O O Hf O O O O O Hf O Hf Hf Hf Hf O Hf O O O Hf O Hf O O O Lu O Lu O Lu O O Dy Dy O O O O O Lu Dy Dy", "tags": "10100010110100101111011010000011100011111111101011110000100000100001011122112221211122111112122221211212212122121111121221112222222111121112222111111111111111111111", "positions_angstrom": [[8.463, 8.75, 9.957], [10.096, 2.97, 6.004], [0.95, 9.983, 11.154], [10.276, 7.886, 8.128], [8.275, 9.634, 7.484], [0.673, 5.413, 7.246], [8.06, 4.125, 10.401], [6.567, 9.819, 5.339], [1.049, 6.251, 9.681], [0.735, 0.944, 11.768], [7.968, 6.648, 6.353], [9.398, 5.816, 12.184], [10.433, 0.871, 7.549], [6.603, 4.826, 8.345], [7.938, 6.405, 12.143], [10.237, 1.318, 5.994], [5.826, 2.405, 14.097], [0.689, 2.777, 13.685], [7.864, 1.467, 11.5], [1.114, 5.943, 15.656], [8.426, 7.992, 5.498], [6.426, 2.057, 11.389], [1.328, 8.967, 16.012], [3.906, 7.888, 7.903], [1.693, 0.361, 19.737], [9.047, 0.356, 5.37], [1.273, 0.52, 8.38], [5.052, 3.951, 6.524], [8.095, 9.594, 5.871], [8.754, 8.41, 8.436], [5.381, 4.729, 10.714], [3.85, 9.43, 10.694], [3.434, 1.857, 9.777], [2.573, 0.771, 5.84], [4.541, 2.48, 6.975], [5.128, 10.182, 6.004], [1.679, 5.815, 14.072], [0.012, 2.27, 12.358], [8.677, 9.071, 11.511], [6.608, 5.858, 12.956], [6.771, 4.964, 9.939], [4.88, 8.988, 11.852], [3.218, 5.754, 13.544], [0.154, 4.662, 15.918], [3.42, 2.54, 11.198], [2.347, 10.496, 7.276], [8.911, 2.091, 12.614], [4.578, 6.407, 7.754], [9.268, 3.189, 9.896], [0.032, 3.383, 11.015], [7.159, 6.452, 10.625], [8.756, 1.67, 10.091], [7.896, 7.128, 7.922], [5.435, 1.147, 6.686], [3.135, 2.264, 6.178], [9.962, 4.317, 6.967], [7.884, 10.396, 11.872], [4.354, 2.448, 8.581], [2.32, 7.533, 7.665], [6.473, 6.124, 5.996], [8.878, 5.3, 6.243], [1.109, 0.936, 5.159], [4.078, 8.213, 9.552], [0.96, 6.769, 8.14], [9.624, 3.639, 8.413], [4.681, 8.892, 6.89], [5.628, 5.337, 7.147], [1.912, 1.794, 9.143], [3.78, 10.468, 5.08], [10.282, 9.054, 11.782], [4.238, 4.656, 14.119], [0.873, 9.962, 9.534], [5.722, 5.699, 21.909], [6.977, 2.197, 23.49], [6.036, 6.044, 14.934], [5.647, 2.074, 19.569], [8.446, 5.701, 22.096], [5.723, 2.197, 21.908], [5.685, 0.448, 23.865], [5.972, 9.453, 16.845], [5.684, 7.454, 23.865], [6.588, 10.239, 18.764], [4.845, 3.914, 20.005], [10.043, 1.73, 17.891], [0.43, 3.949, 23.857], [9.562, 7.449, 22.383], [4.194, 7.07, 13.587], [1.707, 7.612, 19.854], [7.738, 0.124, 16.459], [0.596, 9.275, 19.664], [8.4, 7.356, 18.847], [6.979, 9.196, 23.49], [4.304, 7.365, 20.246], [3.198, 2.2, 22.104], [5.726, 9.194, 21.907], [9.56, 3.949, 22.382], [0.431, 0.448, 23.858], [2.451, 6.035, 16.576], [8.447, 9.198, 22.096], [10.272, 3.909, 20.166], [1.702, 8.737, 17.584], [4.31, 7.452, 22.395], [7.966, 6.403, 15.277], [8.127, 7.447, 23.913], [2.872, 3.949, 23.917], [0.164, 10.074, 15.72], [5.684, 3.951, 23.865], [7.528, 2.168, 19.179], [8.125, 3.949, 23.909], [1.722, 9.198, 23.49], [5.668, 8.054, 15.363], [0.43, 7.449, 23.858], [9.626, 0.413, 20.205], [5.147, 2.35, 17.614], [3.026, 7.225, 18.367], [1.934, 2.77, 18.15], [0.708, 2.092, 19.526], [0.473, 5.693, 21.901], [2.328, 5.34, 19.082], [1.724, 5.697, 23.489], [6.979, 5.699, 23.49], [6.802, 7.66, 20.009], [7.425, 5.49, 18.726], [5.221, 0.211, 15.52], [9.56, 0.45, 22.384], [3.195, 9.202, 22.104], [2.871, 0.45, 23.92], [3.196, 5.701, 22.103], [0.47, 2.197, 21.902], [8.126, 0.448, 23.912], [4.311, 0.45, 22.396], [8.394, 2.777, 15.911], [5.339, 9.143, 19.874], [0.536, 5.743, 19.776], [6.398, 2.199, 15.853], [4.312, 3.951, 22.393], [9.496, 9.144, 18.266], [8.513, 0.572, 18.463], [4.58, 0.483, 20.296], [0.472, 9.194, 21.902], [8.443, 2.198, 22.096], [1.724, 2.198, 23.489], [2.87, 7.449, 23.918], [5.748, 5.819, 19.724], [3.965, 0.296, 9.9], [0.431, 7.493, 15.655], [9.882, 6.108, 18.13], [4.387, 9.245, 14.121], [8.022, 7.996, 12.531], [5.01, 3.235, 12.362], [2.408, 9.352, 11.496], [0.839, 5.417, 11.504], [2.576, 9.095, 15.038], [9.75, 7.463, 20.345], [8.893, 8.628, 15.796], [8.441, 4.84, 16.77], [4.457, 8.794, 18.056], [4.692, 5.985, 18.054], [7.432, 8.031, 17.23], [2.999, 5.636, 11.92], [6.264, 4.414, 16.07], [4.931, 6.742, 11.491], [3.553, 4.063, 17.73], [10.47, 2.292, 15.774]]}, "structure_after_r2SCAN": {"cell_angstrom": [10.5, 10.5, 29.0], "elements": "O O Si O O O O O O O Si O O O Si Si O O Si Si O O Si Si O O Si O Si Si O Si Si Si Si Si O Si Si O Si O Si O O O O O Si O O O O O O Si O O O O O O O Si O O Si O O O O O O Hf Hf Hf O O O Hf O O O O O Hf O O O Hf Hf Hf O O O Hf O O O O O Hf O O O O O O O Hf O O O O Hf O Hf O O Hf Hf O O O Hf O O O O O Hf O Hf Hf Hf Hf O Hf O O O Hf O Hf O O O Lu O Lu O Lu O O Dy Dy O O O O O Lu Dy Dy", "tags": "10100010110100101111011010000011100011111111101011110000100000100001011122112221211122111112122221211212212122121111121221112222222111121112222111111111111111111111", "positions_angstrom": [[8.471, 8.808, 9.95], [10.096, 2.97, 6.004], [1.002, 10.039, 11.188], [10.276, 7.886, 8.128], [8.275, 9.634, 7.484], [0.673, 5.413, 7.246], [8.039, 4.12, 10.388], [6.567, 9.819, 5.339], [1.063, 6.264, 9.698], [0.777, 0.987, 11.832], [7.968, 6.648, 6.353], [9.332, 5.818, 12.12], [10.433, 0.871, 7.549], [6.603, 4.826, 8.345], [7.89, 6.457, 12.167], [10.237, 1.318, 5.994], [6.053, 2.98, 13.927], [0.772, 3.239, 13.377], [7.853, 1.51, 11.536], [0.899, 6.513, 15.268], [8.426, 7.992, 5.498], [6.364, 1.994, 11.4], [1.042, 9.438, 15.559], [3.906, 7.888, 7.903], [1.581, 0.906, 19.248], [9.047, 0.356, 5.37], [1.273, 0.52, 8.38], [5.052, 3.951, 6.524], [8.095, 9.594, 5.871], [8.754, 8.41, 8.436], [5.384, 4.744, 10.667], [3.903, 9.433, 10.59], [3.434, 1.802, 9.733], [2.573, 0.771, 5.84], [4.541, 2.48, 6.975], [5.128, 10.182, 6.004], [1.493, 6.248, 13.703], [0.032, 2.368, 12.264], [8.742, 9.119, 11.501], [6.501, 6.03, 12.968], [6.787, 4.994, 9.933], [4.981, 9.001, 11.688], [3.108, 5.85, 13.608], [0.049, 5.191, 15.572], [3.43, 2.348, 11.207], [2.347, 10.496, 7.276], [8.941, 2.199, 12.577], [4.578, 6.407, 7.754], [9.224, 3.174, 9.866], [0.028, 3.378, 10.884], [7.144, 6.478, 10.621], [8.701, 1.665, 10.086], [7.896, 7.128, 7.922], [5.435, 1.147, 6.686], [3.135, 2.264, 6.178], [9.962, 4.317, 6.967], [7.996, 10.447, 11.963], [4.354, 2.448, 8.581], [2.32, 7.533, 7.665], [6.473, 6.124, 5.996], [8.878, 5.3, 6.243], [1.109, 0.936, 5.159], [4.051, 8.166, 9.528], [0.96, 6.769, 8.14], [9.624, 3.639, 8.413], [4.681, 8.892, 6.89], [5.628, 5.337, 7.147], [1.908, 1.812, 9.109], [3.78, 10.468, 5.08], [10.349, 9.066, 11.768], [3.821, 4.784, 14.59], [0.898, 9.994, 9.564], [5.61, 6.226, 21.415], [6.864, 2.724, 22.996], [5.95, 6.522, 14.969], [5.527, 2.578, 19.066], [8.333, 6.228, 21.602], [5.61, 2.725, 21.414], [5.572, 0.975, 23.371], [5.718, 10.103, 16.373], [5.571, 7.981, 23.371], [6.406, 10.864, 18.36], [4.755, 4.448, 19.49], [9.959, 2.1, 17.465], [0.318, 4.477, 23.363], [9.449, 7.976, 21.889], [4.137, 7.126, 13.526], [1.6, 8.142, 19.356], [7.46, 0.773, 16.026], [0.476, 9.798, 19.157], [8.258, 7.942, 18.394], [6.867, 9.723, 22.996], [4.173, 7.858, 19.722], [3.085, 2.727, 21.61], [5.613, 9.721, 21.413], [9.447, 4.476, 21.888], [0.318, 0.976, 23.364], [2.271, 6.684, 16.102], [8.334, 9.725, 21.602], [10.208, 4.428, 19.601], [1.499, 9.273, 17.118], [4.197, 7.979, 21.901], [7.86, 6.893, 15.154], [8.014, 7.974, 23.419], [2.759, 4.476, 23.423], [-0.102, 10.54, 15.251], [5.571, 4.479, 23.371], [7.39, 2.79, 18.48], [8.012, 4.476, 23.415], [1.61, 9.725, 22.996], [5.586, 8.555, 15.016], [0.317, 7.976, 23.364], [9.495, 0.959, 19.74], [4.93, 2.79, 17.172], [2.9, 7.764, 17.847], [1.675, 3.286, 17.316], [0.62, 2.618, 18.995], [0.361, 6.22, 21.407], [2.259, 5.841, 18.541], [1.611, 6.224, 22.995], [6.866, 6.226, 22.996], [6.65, 8.214, 19.534], [7.35, 6.056, 18.367], [4.846, 0.567, 14.916], [9.448, 0.977, 21.89], [3.082, 9.729, 21.61], [2.758, 0.977, 23.426], [3.083, 6.228, 21.609], [0.357, 2.724, 21.408], [8.014, 0.975, 23.418], [4.199, 0.977, 21.902], [8.511, 3.31, 15.664], [5.181, 9.677, 19.396], [0.475, 6.284, 19.283], [6.53, 2.803, 15.702], [4.199, 4.479, 21.899], [9.357, 9.693, 17.798], [8.36, 1.072, 18.025], [4.42, 1.016, 19.829], [0.36, 9.722, 21.408], [8.331, 2.726, 21.602], [1.612, 2.726, 22.995], [2.757, 7.976, 23.424], [5.595, 6.346, 19.212], [3.975, 0.242, 9.707], [0.129, 7.985, 15.226], [9.814, 6.715, 17.694], [4.131, 9.503, 13.759], [8.074, 8.051, 12.516], [4.944, 3.333, 12.269], [2.506, 9.445, 11.488], [0.85, 5.372, 11.578], [2.26, 9.427, 14.55], [9.642, 8.029, 19.862], [8.597, 9.154, 15.283], [8.477, 5.29, 16.587], [4.26, 9.37, 17.592], [4.632, 6.535, 17.407], [7.235, 8.736, 16.867], [3.145, 5.386, 12.01], [6.307, 4.865, 16.004], [4.906, 6.74, 11.485], [3.453, 4.568, 17.069], [10.685, 2.918, 15.582]]}, "notes_on_the_results": {"known_limit": "Where our DFT code holds a lanthanide's 4f shell in the core, it uses pslibrary's PAW files with an added f projector. That projector was set by agreement with VASP, so a repeat in VASP isn't wholly independent. "}, "run_times": ["melt and quench of 2 cells with the learned potential PET-MAD, 64 runs (164 atoms): 3,044 to 5,144 s each on 4 vCPUs (AMD EPYC).", "r²SCAN relaxation in our DFT code, 128 runs (164 atoms): 127 to 1,263 s each on 16 vCPUs (AMD EPYC, Intel Xeon).", "HSE06 single point in our DFT code, 4 runs (164 atoms): 567 to 900 s each on 16 vCPUs (AMD EPYC)."]}